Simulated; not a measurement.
{"material": "NiAs₂ on GaN(0001)", "family": "contacts to nitride semiconductors", "design": {"semiconductor": "GaN", "face": "(0001)", "contact": "NiAs2"}, "name": "NiAs₂ on GaN(0001)", "semiconductor": "GaN", "semiconductor_face": "(0001)", "contact": "NiAs2", "contact_structure": "relaxed from COD 9012572", "contact_space_group": "Pnnm", "spin": "none, so any magnetic order is left out", "terminating_element": null, "segregated_element": null, "method": "Periodic cells of alternating semiconductor and contact, each with two interfaces and its own orientation of the contact, which takes the strain. The learned potential PET-MAD chose each cell's endings and arrangement. Our DFT code then relaxed all but the semiconductor's middle in r²SCAN (PAW, 480 eV). A barrier joins r²SCAN's Fermi level to the bulk's HSE06 band edges through the electrostatic potential in that middle, with spin–orbit coupling in the valence edge. It is the named face's, and the interface energy is the mean of that face's and the opposite one's. The interface energy is against the bulk semiconductor and the strained contact, whose strain energy is the learned potential's, at the chemical potentials given, which are in the middle of any range that is left free, and against the pure element for any added atoms. That with no reservoir has each cell at the potentials that favour it least, of those that the two crystals allow. A relaxation has settled once its forces are under 0.12 eV/Å and the next step promises under 0.03 eV, or once they are under 0.35 eV/Å and two steps have gained under 0.03 eV.", "check_against_measurements": {"summary": "This method failed its comparison with measurements on such contacts. Against published electron barriers of 13 contacts on GaN and AlN, it was 1.16 eV off (root mean square), though studies of n-type and p-type layers differ by more than that among themselves. Within one study, the difference between two contacts was 1.00 eV off, which is worse than the 0.42 eV of predicting none. AlGaN₂, BN, most compounds and interface energies are unchecked. That comparison came before the search was made to favour stoichiometric faces, and a rerun of most of its cases was still worse than predicting none. The calculated gaps of GaN and AlN are 3.15 and 5.61 eV, against a measured 3.43 (Liu et al., MRS Proceedings) and 6.02 (Physical Review B 82, 075208, 2010). So these values are this method's, and aren't known to be a real contact's.", "properties": {}}, "notes": ["with one cell, the barrier is that of the arrangement found, and another search could give a different one", "on this polar face the barrier is rough, as the potential's slope in the semiconductor's middle is followed in a straight line to the face", "arsenic's chemical potential is against its layers as r²SCAN relaxed them, which lie much further apart than in grey arsenic", "every interface is clean and at 0 K; the search lets the outer 3 to 4 Å of each crystal mix, which for a reactive metal can take up most or all of the contact, as that may be only 11 Å thick", "the search is short and can miss the lowest arrangement, and the barriers have no image lowering or band bending", "the k-mesh is shifted to leave out the zone's centre, so states at a band's very edge aren't sampled; a negative barrier means that the Fermi level lies in the band, and its size is rough", "VASP supplied the band edges' small steps from the k-mesh to the true extrema, and the spin–orbit shift", "in choosing the cells, any more or less N than a stoichiometric face has was priced at whichever end of the semiconductor's range of chemical potentials favours it least", "the search could add or remove outer atoms, so the element that meets the contact needn't be the one that usually ends this face"], "electron_barrier_eV": 0.77, "hole_barrier_eV": 2.38, "hse06_band_gap_eV": 3.15, "interface_energy_J_per_m2": 1.64, "interface_energy_with_no_reservoir_J_per_m2": 1.64, "values_are": "means over the cells", "cells_without_a_result": 0, "barrier_standard_error_eV": 0.27, "barrier_standard_error_is": "from the 0.27 eV by which such a contact's cells usually scatter", "chemical_potentials_against_the_elements_eV": {"Ga": -0.65, "N": -0.65, "Ni": -0.42, "As": -0.21}, "cells": [{"contact_face": "(001)", "contact_strains_percent": [0.7, -4.3], "area_angstrom2": 52.8, "formula": "As30Ga54N54Ni15", "electron_barrier_eV": 0.77, "hole_barrier_eV": 2.38, "interface_energy_J_per_m2": 1.64, "rough_electron_barrier_at_the_opposite_face_eV": 1.22, "k_mesh": [6, 4, 1], "largest_force_eV_per_angstrom": 0.068, "relaxation_settled": true, "thickest_mixed_layer_angstrom": 0.0, "contact_atoms": 45, "contact_atoms_over_3.6_angstrom_from_the_semiconductors": 30, "structure_from_the_learned_potential": {"lattice_angstrom": [[0.0, 5.523, 0.0], [-9.565, 0.0, 0.0], [2.338, -0.468, 37.696]], "species": ["As", "As", "As", "Ni", "As", "Ni", "As", "As", "As", "Ni", "Ni", "N", "N", "N", "N", "N", "N", "Ga", "Ga", "Ga", "Ga", "Ga", "Ga", "N", "N", "N", "N", "N", "N", "Ga", "Ga", "Ga", "Ga", "Ga", "Ga", "N", "N", "N", "N", "N", "N", "Ga", "Ga", "Ga", "Ga", "Ga", "Ga", "N", "N", "N", "N", "N", "N", "Ga", "Ga", "Ga", "Ga", "Ga", "Ga", "N", "N", "N", "N", "N", "N", "Ga", "Ga", "Ga", "Ga", "Ga", "Ga", "N", "N", "N", "N", "N", "N", "Ga", "Ga", "Ga", "Ga", "Ga", "Ga", "N", "N", "N", "N", "N", "N", "Ga", "Ga", "Ga", "Ga", "Ga", "Ga", "N", "N", "N", "N", "N", "N", "Ga", "Ga", "Ga", "Ga", "Ga", "Ga", "N", "N", "N", "N", "Ga", "N", "N", "Ga", "Ga", "Ga", "Ga", "Ga", "As", "As", "As", "Ni", "As", "As", "Ni", "As", "Ni", "As", "As", "As", "As", "As", "Ni", "Ni", "Ni", "Ni", "As", "As", "As", "As", "As", "As", "As", "As", "Ni", "Ni", "Ni", "Ni", "As", "As", "As", "As"], "cartesian_positions_angstrom": [[-4.514, 0.75, -14.155], [-1.705, 4.803, -14.153], [-6.534, 4.948, -14.159], [-5.629, 2.803, -14.147], [-9.231, 0.608, -14.126], [-0.587, 2.745, -14.107], [-7.983, 2.965, -12.67], [-2.054, 2.091, -12.482], [-4.175, 3.384, -12.482], [-3.112, 5.506, -12.429], [-7.902, 5.453, -12.37], [-9.461, 5.495, -10.766], [-6.468, 5.512, -10.746], [-7.982, 2.771, -10.73], [-1.617, 2.674, -10.694], [-4.725, 2.83, -10.695], [-3.207, 0.018, -10.529], [-1.526, 4.616, -10.163], [-6.368, 1.807, -10.167], [-9.543, 1.753, -10.095], [-4.866, 4.683, -10.029], [-7.973, 4.601, -9.957], [-3.212, 1.834, -9.913], [-6.366, 1.851, -8.17], [-1.574, 4.591, -8.158], [-9.556, 1.836, -8.133], [-4.803, 4.614, -8.08], [-7.966, 4.589, -8.041], [-3.193, 1.857, -8.017], [-3.174, 5.5, -7.471], [-0.01, 5.519, -7.462], [-7.961, 2.741, -7.461], [-1.568, 2.775, -7.458], [-6.378, 0.024, -7.449], [-4.807, 2.777, -7.442], [-6.377, 0.01, -5.504], [-7.968, 2.754, -5.514], [-3.182, -0.007, -5.516], [-4.79, 2.763, -5.5], [-0.004, 0.001, -5.512], [-1.585, 2.764, -5.511], [-7.971, 4.602, -4.873], [0.003, 1.839, -4.865], [-4.781, 4.607, -4.867], [-6.378, 1.844, -4.856], [-1.592, 4.602, -4.863], [-3.185, 1.839, -4.876], [-7.971, 4.602, -2.917], [0.0, 1.841, -2.917], [-4.783, 4.602, -2.917], [-6.377, 1.841, -2.917], [-1.594, 4.602, -2.917], [-3.188, 1.841, -2.917], [-6.377, 0.0, -2.277], [-7.971, 2.761, -2.277], [-3.188, 0.0, -2.277], [-4.783, 2.761, -2.277], [0.0, 0.0, -2.277], [-1.594, 2.761, -2.277], [-6.377, 0.0, -0.32], [-7.971, 2.761, -0.32], [-3.188, 0.0, -0.32], [-4.783, 2.761, -0.32], [0.0, 0.0, -0.32], [-1.594, 2.761, -0.32], [-7.971, 4.602, 0.32], [0.0, 1.841, 0.32], [-4.783, 4.602, 0.32], [-6.377, 1.841, 0.32], [-1.594, 4.602, 0.32], [-3.188, 1.841, 0.32], [-7.971, 4.602, 2.277], [0.0, 1.841, 2.277], [-4.783, 4.602, 2.277], [-6.377, 1.841, 2.277], [-1.594, 4.602, 2.277], [-3.188, 1.841, 2.277], [-6.377, 0.0, 2.917], [-7.971, 2.761, 2.917], [-3.188, 0.0, 2.917], [-4.783, 2.761, 2.917], [0.0, 0.0, 2.917], [-1.594, 2.761, 2.917], [-6.384, -0.003, 4.878], [-7.975, 2.758, 4.888], [-3.188, -0.002, 4.879], [-4.788, 2.759, 4.876], [0.002, 0.005, 4.892], [-1.587, 2.761, 4.882], [-7.971, 4.598, 5.501], [0.0, 1.844, 5.519], [-4.788, 4.601, 5.49], [-6.379, 1.836, 5.496], [-1.593, 4.602, 5.495], [-3.187, 1.846, 5.482], [-3.181, 1.856, 7.442], [-4.794, 4.598, 7.45], [-1.594, 4.606, 7.47], [-6.384, 1.827, 7.468], [-7.973, 4.59, 7.483], [-0.001, 1.845, 7.531], [-3.203, 0.018, 8.04], [-4.782, 2.752, 8.059], [-9.564, 5.501, 8.08], [-1.622, 2.78, 8.092], [-7.942, 2.761, 8.099], [-6.378, 5.512, 8.09], [-3.217, 0.039, 9.965], [-4.791, 2.736, 9.998], [-6.392, 5.487, 10.062], [-9.556, 5.514, 10.092], [-0.008, 1.848, 10.456], [-1.604, 2.806, 10.137], [-7.942, 2.745, 10.155], [-4.766, 4.578, 10.61], [-1.652, 4.685, 10.705], [-6.321, 1.79, 10.738], [-3.225, 1.838, 10.769], [-7.957, 4.599, 10.78], [-2.176, 0.09, 12.944], [-4.174, 4.185, 12.955], [-5.53, 1.428, 13.106], [-3.301, 2.098, 13.177], [-8.068, 4.76, 13.29], [-6.847, 2.996, 14.438], [-5.781, 5.032, 14.419], [-9.269, 1.573, 14.457], [-0.639, 5.001, 14.584], [-1.694, 2.947, 14.56], [-4.241, 4.364, 16.202], [-8.935, 4.37, 16.441], [-2.181, 0.242, 16.277], [-6.924, 0.235, 16.347], [-3.087, 2.346, 16.308], [-7.97, 2.277, 16.343], [-5.54, 5.063, 18.11], [-0.793, 5.078, 18.147], [-4.52, 1.613, 18.059], [-9.342, 1.619, 18.146], [-1.779, 3.011, 18.144], [-6.539, 2.984, 18.123], [-4.166, 4.376, 19.91], [-8.956, 4.376, 19.937], [-2.168, 0.238, 19.938], [-6.944, 0.236, 19.91], [-3.162, 2.307, 19.923], [-7.946, 2.307, 19.936], [-5.56, 5.07, 21.705], [-0.773, 5.069, 21.74], [-4.563, 1.62, 21.713], [-9.311, 1.614, 21.772], [-1.788, 2.995, 21.755], [-6.554, 2.996, 21.725]]}, "structure_relaxed_in_r2scan": {"lattice_angstrom": [[0.0, 5.523, 0.0], [-9.565, 0.0, 0.0], [2.323, -0.398, 37.65]], "species": ["As", "As", "As", "Ni", "As", "Ni", "As", "As", "As", "Ni", "Ni", "N", "N", "N", "N", "N", "N", "Ga", "Ga", "Ga", "Ga", "Ga", "Ga", "N", "N", "N", "N", "N", "N", "Ga", "Ga", "Ga", "Ga", "Ga", "Ga", "N", "N", "N", "N", "N", "N", "Ga", "Ga", "Ga", "Ga", "Ga", "Ga", "N", "N", "N", "N", "N", "N", "Ga", "Ga", "Ga", "Ga", "Ga", "Ga", "N", "N", "N", "N", "N", "N", "Ga", "Ga", "Ga", "Ga", "Ga", "Ga", "N", "N", "N", "N", "N", "N", "Ga", "Ga", "Ga", "Ga", "Ga", "Ga", "N", "N", "N", "N", "N", "N", "Ga", "Ga", "Ga", "Ga", "Ga", "Ga", "N", "N", "N", "N", "N", "N", "Ga", "Ga", "Ga", "Ga", "Ga", "Ga", "N", "N", "N", "N", "Ga", "N", "N", "Ga", "Ga", "Ga", "Ga", "Ga", "As", "As", "As", "Ni", "As", "As", "Ni", "As", "Ni", "As", "As", "As", "As", "As", "Ni", "Ni", "Ni", "Ni", "As", "As", "As", "As", "As", "As", "As", "As", "Ni", "Ni", "Ni", "Ni", "As", "As", "As", "As"], "cartesian_positions_angstrom": [[-4.505, 0.76, -14.134], [-1.663, 4.795, -14.1], [-6.5, 4.946, -14.206], [-5.636, 2.791, -14.175], [-9.189, 0.589, -14.15], [-0.535, 2.742, -14.108], [-8.015, 3.025, -12.686], [-2.046, 2.1, -12.49], [-4.176, 3.388, -12.492], [-3.108, 5.512, -12.425], [-7.841, 5.449, -12.38], [-9.472, 5.498, -10.74], [-6.47, 5.515, -10.737], [-7.991, 2.774, -10.743], [-1.624, 2.676, -10.7], [-4.723, 2.838, -10.705], [-3.21, 0.025, -10.508], [-1.539, 4.62, -10.17], [-6.368, 1.818, -10.181], [-9.552, 1.759, -10.093], [-4.862, 4.69, -10.032], [-7.981, 4.603, -9.961], [-3.213, 1.837, -9.915], [-6.368, 1.852, -8.173], [-1.578, 4.589, -8.149], [-9.56, 1.838, -8.126], [-4.807, 4.613, -8.075], [-7.968, 4.586, -8.038], [-3.195, 1.86, -8.012], [-3.177, 5.5, -7.478], [-0.013, 5.516, -7.468], [-7.962, 2.74, -7.465], [-1.572, 2.776, -7.456], [-6.38, 0.024, -7.455], [-4.81, 2.777, -7.444], [-6.379, 0.011, -5.503], [-7.969, 2.753, -5.511], [-3.184, -0.007, -5.515], [-4.792, 2.763, -5.497], [-0.004, 0.001, -5.511], [-1.586, 2.763, -5.504], [-7.973, 4.602, -4.878], [0.002, 1.838, -4.868], [-4.783, 4.608, -4.872], [-6.379, 1.843, -4.859], [-1.594, 4.602, -4.867], [-3.187, 1.838, -4.88], [-7.971, 4.602, -2.917], [0.0, 1.841, -2.917], [-4.783, 4.602, -2.917], [-6.377, 1.841, -2.917], [-1.594, 4.602, -2.917], [-3.188, 1.841, -2.917], [-6.377, 0.0, -2.277], [-7.971, 2.761, -2.277], [-3.188, 0.0, -2.277], [-4.783, 2.761, -2.277], [0.0, 0.0, -2.277], [-1.594, 2.761, -2.277], [-6.377, 0.0, -0.32], [-7.971, 2.761, -0.32], [-3.188, 0.0, -0.32], [-4.783, 2.761, -0.32], [0.0, 0.0, -0.32], [-1.594, 2.761, -0.32], [-7.971, 4.602, 0.32], [0.0, 1.841, 0.32], [-4.783, 4.602, 0.32], [-6.377, 1.841, 0.32], [-1.594, 4.602, 0.32], [-3.188, 1.841, 0.32], [-7.971, 4.602, 2.277], [0.0, 1.841, 2.277], [-4.783, 4.602, 2.277], [-6.377, 1.841, 2.277], [-1.594, 4.602, 2.277], [-3.188, 1.841, 2.277], [-6.377, 0.0, 2.917], [-7.971, 2.761, 2.917], [-3.188, 0.0, 2.917], [-4.783, 2.761, 2.917], [0.0, 0.0, 2.917], [-1.594, 2.761, 2.917], [-6.388, -0.009, 4.873], [-7.978, 2.754, 4.877], [-3.186, -0.008, 4.874], [-4.789, 2.749, 4.87], [-0.0, -0.003, 4.882], [-1.587, 2.757, 4.871], [-7.978, 4.588, 5.52], [-0.002, 1.836, 5.526], [-4.79, 4.594, 5.49], [-6.388, 1.832, 5.506], [-1.59, 4.593, 5.514], [-3.182, 1.842, 5.492], [-3.174, 1.847, 7.438], [-4.795, 4.585, 7.436], [-1.589, 4.588, 7.475], [-6.395, 1.82, 7.464], [-7.984, 4.573, 7.486], [-0.005, 1.833, 7.497], [-3.202, 0.003, 8.041], [-4.784, 2.735, 8.06], [-9.567, 5.514, 8.122], [-1.598, 2.753, 8.14], [-7.974, 2.735, 8.146], [-6.384, 5.497, 8.086], [-3.222, 0.021, 9.957], [-4.79, 2.716, 9.99], [-6.387, 5.471, 10.042], [-9.559, 5.517, 10.09], [-0.009, 1.82, 10.816], [-1.591, 2.769, 10.14], [-7.963, 2.713, 10.148], [-4.768, 4.556, 10.605], [-1.641, 4.652, 10.668], [-6.336, 1.776, 10.719], [-3.217, 1.829, 10.759], [-7.968, 4.575, 10.728], [-2.219, 0.029, 12.896], [-4.266, 4.128, 12.97], [-5.594, 1.407, 13.107], [-3.37, 2.035, 13.205], [-8.048, 4.814, 13.213], [-7.07, 2.893, 14.414], [-5.853, 4.976, 14.443], [-9.396, 1.628, 13.471], [-0.591, 5.084, 14.477], [-1.68, 3.025, 14.424], [-4.211, 4.426, 16.183], [-8.948, 4.444, 16.399], [-2.129, 0.315, 16.2], [-6.952, 0.302, 16.333], [-3.018, 2.42, 16.228], [-7.915, 2.381, 16.453], [-5.504, 5.132, 18.074], [-0.797, 5.145, 18.125], [-4.468, 1.666, 17.988], [-9.371, 1.685, 18.102], [-1.783, 3.106, 18.103], [-6.466, 3.065, 18.149], [-4.151, 4.439, 19.882], [-8.951, 4.436, 19.906], [-2.156, 0.305, 19.911], [-6.936, 0.292, 19.865], [-3.145, 2.375, 19.87], [-7.934, 2.367, 19.886], [-5.552, 5.133, 21.644], [-0.757, 5.138, 21.714], [-4.558, 1.676, 21.629], [-9.301, 1.678, 21.716], [-1.767, 3.065, 21.696], [-6.534, 3.061, 21.661]]}}], "run_times": ["structure search with the learned potential PET-MAD (153 atoms): 659 s on 16 vCPUs (AMD EPYC).", "r²SCAN relaxation in our DFT code (153 atoms): 301 s on 16 vCPUs (AMD EPYC).", "r²SCAN single point in our DFT code (153 atoms): 1,427 s on 16 vCPUs (AMD EPYC)."]}